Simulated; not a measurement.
{"material": "amorphous Si₀.₇Ta₀.₃O₂.₁₅ on AlGaAs₂", "family": "amorphous insulators on silicon, germanium and other cubic channels", "design": {"channel": "AlGaAs2", "host": "Si", "guest": "Ta", "share": 0.3, "nitrogen": 0}, "what": "one periodic stack of amorphous Si₀.₇Ta₀.₃O₂.₁₅ and AlGaAs₂(001), with two interfaces", "formula": "Al24Ga24Ta14As40O111Si32", "method": "A stack is periodic, with two abrupt interfaces on AlGaAs₂(001), and has no native oxide, interlayer, hydrogen or fixed charge. Both of the channel's faces end in Al and Ga. The insulator has just enough extra anions to take the electrons of the faces' cut bonds. The channel is an unstrained, ordered cell of eight atoms, and not a random alloy. The insulator was melted and quenched between the faces by the learned potential PET-MAD, with every mass set to 25 u, under restraints that keep the channel whole, its back bonds free of anions, the anions apart and the film unpolarised. Then r²SCAN relaxed it for up to about eight steps at one k-point, with the channel's inner planes held, and lined up the two sides by the potentials at their atoms. The insulator's edges are medians over 6 cells of the glass alone, which PET-MAD quenched and r²SCAN relaxed. They are from PBE0 with 1/ε∞ of exact exchange, in one snapshot of PET-MAD's zero-point and 300 K vibrations. The channel's edges are HSE06's at r²SCAN's lattice, with the valence edge raised as spin–orbit coupling raises r²SCAN's. The code is our DFT code, but for the channel's lattice and spin–orbit shift and the glass's ε∞, which are VASP's.", "check_against_measurements": {"summary": "This method failed its check, against internal photoemission from one group on 12 channels and photoemission from seven groups on silicon. Between channels, a change in the insulator's conduction edge over the channel's valence edge was 0.68 eV off (root mean square), where 0.5 was allowed and predicting no change gives 0.70. A change of insulator was 0.69 eV off for electrons, against 0.64, and 0.87 for holes, against 0.92. Without silica, both were about twice as far off as predicting no change. Against internal photoemission, the conduction edges of insulators other than silica lay 0.5 eV too low on silicon, on average, and 0.5 eV too high on germanium. Barriers for holes were 0.7 eV too high on average, and Al₂O₃'s and HfO₂'s on silicon 0.9 to 2.3 eV too high. Nine of the alloy channels weren't compared, SiGe among them. The channel's gap, which the barrier for electrons subtracts, is unchecked, as are the density, the permittivity and the bonds.", "properties": {}}, "caveats": ["The potential feels no long-range field, and it sets where the ions near the interface end up, and so the interface's dipole. Melting eight pairs again in r²SCAN moved their mean barriers by up to 0.7 eV, and the standard errors leave that out.", "A stack has a gap if r²SCAN gives it over 0.3 eV at its one k-point. The others are averaged in, and the mean is unsound if they are the majority.", "By our own rule, a cell is partly crystallised if its cations' strongest Bragg peak is over half a perfect crystal's. Glassy ones have 0.15 to 0.4 of it, and some lie between.", "The hybrid's gaps of these glasses can miss those of real films by about 2 eV either way. Silica's is 9.9 eV against a measured 8.9 (Afanas'ev and Stesmans, 2000)."], "this_stack": {"electron_barrier_ev": 1.361, "hole_barrier_ev": 4.939, "r2scan_gap_at_one_k_point_ev": 1.514}, "mean_of_all_stacks": {"electron_barrier_ev": 0.99, "hole_barrier_ev": 5.31, "percent_with_a_gap": 90.0}, "partly_crystallised": false, "strongest_bragg_peak_of_the_cations": 0.189, "mean_atom_of_the_channel_faces": {"bonds_to_insulator_anions": 1.812, "bonds_to_insulator_cations": 0.062, "bonds_along_the_face": 0.0, "share_with_under_four_bonds": 0.25}, "largest_force_left_ev_angstrom": 0.09, "quench_ps": 13.8, "structure_from_learned_potential": {"lattice_angstrom": [[11.347, 0.0, 0.0], [0.0, 11.347, 0.0], [0.0, 0.0, 35.653]], "sites_fractional": [["Al", 0.0293, 0.0505, 0.3978], ["Ga", 0.2414, 0.225, 0.3794], ["Al", 0.015, 0.489, 0.4151], ["Ga", 0.2041, 0.704, 0.3862], ["Al", 0.5329, 0.0202, 0.4042], ["Ga", 0.8048, 0.3034, 0.3849], ["Al", 0.5395, 0.5469, 0.4045], ["Ga", 0.762, 0.7459, 0.387], ["As", 0.1251, 0.3856, 0.3588], ["As", 0.4038, 0.1199, 0.3552], ["As", 0.1178, 0.8805, 0.3599], ["As", 0.384, 0.6242, 0.36], ["As", 0.6279, 0.3944, 0.3606], ["As", 0.8831, 0.132, 0.354], ["As", 0.6231, 0.8794, 0.3572], ["As", 0.8959, 0.6143, 0.358], ["Al", 0.0081, 0.2584, 0.3167], ["Ga", 0.2555, 0.9974, 0.3192], ["Al", 0.9993, 0.7517, 0.3181], ["Ga", 0.2538, 0.4995, 0.3187], ["Al", 0.5108, 0.2608, 0.3179], ["Ga", 0.7499, 0.0029, 0.3181], ["Al", 0.5007, 0.7531, 0.3182], ["Ga", 0.7581, 0.5092, 0.3179], ["As", 0.1246, 0.125, 0.2785], ["As", 0.3754, 0.375, 0.2785], ["As", 0.1246, 0.625, 0.2785], ["As", 0.3754, 0.875, 0.2785], ["As", 0.6246, 0.125, 0.2785], ["As", 0.8754, 0.375, 0.2785], ["As", 0.6246, 0.625, 0.2785], ["As", 0.8754, 0.875, 0.2785], ["Al", 0.0, 0.0, 0.2387], ["Ga", 0.25, 0.25, 0.2387], ["Al", 0.0, 0.5, 0.2387], ["Ga", 0.25, 0.75, 0.2387], ["Al", 0.5, 0.0, 0.2387], ["Ga", 0.75, 0.25, 0.2387], ["Al", 0.5, 0.5, 0.2387], ["Ga", 0.75, 0.75, 0.2387], ["As", 0.1246, 0.375, 0.1989], ["As", 0.3754, 0.125, 0.1989], ["As", 0.1246, 0.875, 0.1989], ["As", 0.3754, 0.625, 0.1989], ["As", 0.6246, 0.375, 0.1989], ["As", 0.8754, 0.125, 0.1989], ["As", 0.6246, 0.875, 0.1989], ["As", 0.8754, 0.625, 0.1989], ["Al", 0.0, 0.25, 0.1591], ["Ga", 0.25, 0.0, 0.1591], ["Al", 0.0, 0.75, 0.1591], ["Ga", 0.25, 0.5, 0.1591], ["Al", 0.5, 0.25, 0.1591], ["Ga", 0.75, 0.0, 0.1591], ["Al", 0.5, 0.75, 0.1591], ["Ga", 0.75, 0.5, 0.1591], ["As", 0.1246, 0.125, 0.1194], ["As", 0.3754, 0.375, 0.1194], ["As", 0.1246, 0.625, 0.1194], ["As", 0.3754, 0.875, 0.1194], ["As", 0.6246, 0.125, 0.1194], ["As", 0.8754, 0.375, 0.1194], ["As", 0.6246, 0.625, 0.1194], ["As", 0.8754, 0.875, 0.1194], ["Al", 0.0014, 0.9981, 0.0795], ["Ga", 0.2514, 0.2514, 0.0783], ["Al", 0.0011, 0.4973, 0.0782], ["Ga", 0.2548, 0.7444, 0.08], ["Al", 0.5047, 0.9958, 0.0791], ["Ga", 0.7524, 0.2489, 0.0769], ["Al", 0.507, 0.4905, 0.0786], ["Ga", 0.7509, 0.7489, 0.0797], ["As", 0.124, 0.3723, 0.037], ["As", 0.3856, 0.123, 0.0391], ["As", 0.1201, 0.8583, 0.0407], ["As", 0.3852, 0.6242, 0.0424], ["As", 0.6198, 0.3589, 0.0356], ["As", 0.8928, 0.1314, 0.0377], ["As", 0.6238, 0.8686, 0.0378], ["As", 0.8739, 0.6242, 0.0409], ["Al", 0.0444, 0.2242, 0.9911], ["Ga", 0.2208, 0.0214, 0.0137], ["Al", 0.9872, 0.7459, 0.9971], ["Ga", 0.2828, 0.4772, 0.0048], ["Al", 0.4696, 0.2555, 0.9892], ["Ga", 0.7785, 0.9803, 0.0073], ["Al", 0.5188, 0.7204, 0.9968], ["Ga", 0.7225, 0.5195, 0.0035], ["O", 0.4558, 0.2664, 0.4608], ["O", 0.7217, 0.6366, 0.7842], ["O", 0.2499, 0.3766, 0.7543], ["O", 0.5178, 0.3518, 0.8908], ["O", 0.7469, 0.8815, 0.8954], ["Si", 0.7073, 0.6118, 0.5348], ["O", 0.0422, 0.4763, 0.4668], ["O", 0.0866, 0.2165, 0.7639], ["O", 0.8409, 0.4168, 0.6073], ["O", 0.9639, 0.5693, 0.5728], ["O", 0.8034, 0.9771, 0.4882], ["O", 0.8091, 0.7714, 0.4361], ["O", 0.423, 0.0419, 0.8211], ["O", 0.6306, 0.9451, 0.8361], ["O", 0.8587, 0.9907, 0.8395], ["O", 0.7882, 0.7113, 0.5556], ["Si", 0.8845, 0.4522, 0.5656], ["O", 0.0001, 0.8395, 0.9043], ["O", 0.8253, 0.8637, 0.7041], ["O", 0.3543, 0.1873, 0.7261], ["O", 0.6881, 0.649, 0.4914], ["O", 0.3207, 0.7822, 0.5922], ["Ta", 0.4044, 0.3556, 0.7308], ["O", 0.1364, 0.3385, 0.8876], ["Si", 0.4029, 0.0632, 0.7114], ["O", 0.0764, 0.4234, 0.804], ["O", 0.8981, 0.8615, 0.9793], ["O", 0.8171, 0.4741, 0.9649], ["O", 0.1832, 0.5164, 0.5429], ["Ta", 0.9455, 0.1279, 0.8571], ["O", 0.6724, 0.0398, 0.4244], ["O", 0.4393, 0.6112, 0.7986], ["O", 0.2389, 0.2724, 0.8207], ["O", 0.6256, 0.6679, 0.4188], ["O", 0.1446, 0.1858, 0.5618], ["Si", 0.8381, 0.2795, 0.62], ["Si", 0.2405, 0.5009, 0.5863], ["O", 0.3683, 0.9895, 0.5691], ["O", 0.3811, 0.501, 0.5793], ["O", 0.9173, 0.2736, 0.8798], ["O", 0.271, 0.5492, 0.9572], ["O", 0.8956, 0.8046, 0.7714], ["Si", 0.2661, 0.8937, 0.5709], ["Si", 0.9392, 0.0117, 0.4786], ["Si", 0.929, 0.7051, 0.5646], ["O", 0.3311, 0.2087, 0.8858], ["O", 0.9507, 0.0216, 0.7501], ["Si", 0.5719, 0.4825, 0.8847], ["O", 0.8635, 0.6643, 0.916], ["O", 0.4331, 0.0458, 0.4405], ["O", 0.4706, 0.5758, 0.899], ["O", 0.22, 0.7135, 0.9033], ["O", 0.5436, 0.3014, 0.7033], ["O", 0.7149, 0.3968, 0.7833], ["O", 0.573, 0.3659, 0.5812], ["O", 0.0403, 0.9087, 0.4827], ["O", 0.1563, 0.9463, 0.5958], ["O", 0.0581, 0.6737, 0.9604], ["O", 0.5558, 0.7983, 0.6983], ["Si", 0.2209, 0.2341, 0.5985], ["Ta", 0.3153, 0.9607, 0.7916], ["O", 0.9542, 0.4762, 0.9079], ["O", 0.9482, 0.3401, 0.5458], ["Si", 0.0074, 0.3436, 0.9087], ["O", 0.1356, 0.049, 0.7087], ["O", 0.5459, 0.0612, 0.7106], ["O", 0.7888, 0.2701, 0.6621], ["O", 0.126, 0.6002, 0.4137], ["O", 0.5916, 0.5021, 0.84], ["Ta", 0.592, 0.5281, 0.788], ["Si", 0.8411, 0.7008, 0.7977], ["O", 0.3895, 0.6817, 0.6565], ["Si", 0.4657, 0.1295, 0.4757], ["O", 0.0089, 0.2877, 0.9492], ["O", 0.7447, 0.1994, 0.7329], ["O", 0.2069, 0.8261, 0.6552], ["O", 0.4232, 0.7587, 0.9593], ["O", 0.0123, 0.9753, 0.6456], ["O", 0.3529, 0.2192, 0.5822], ["O", 0.345, 0.0134, 0.6738], ["O", 0.721, 0.9599, 0.7545], ["O", 0.3761, 0.9618, 0.7445], ["O", 0.5955, 0.0864, 0.4903], ["O", 0.9399, 0.0418, 0.4352], ["Ta", 0.1777, 0.9982, 0.6594], ["Si", 0.0733, 0.5635, 0.8161], ["Si", 0.0093, 0.9314, 0.6026], ["O", 0.1345, 0.1061, 0.9824], ["O", 0.961, 0.2172, 0.61], ["Si", 0.5578, 0.0679, 0.8368], ["O", 0.5814, 0.5866, 0.5546], ["O", 0.9486, 0.6089, 0.7991], ["O", 0.706, 0.0318, 0.6672], ["Si", 0.319, 0.6725, 0.7868], ["Ta", 0.6541, 0.194, 0.6833], ["O", 0.7562, 0.0207, 0.9576], ["O", 0.2072, 0.6056, 0.6156], ["O", 0.617, 0.8587, 0.4672], ["O", 0.8778, 0.2, 0.8103], ["Ta", 0.7418, 0.2382, 0.7829], ["O", 0.5724, 0.2082, 0.6361], ["Ta", 0.8614, 0.9306, 0.9298], ["O", 0.4967, 0.4849, 0.4452], ["O", 0.3754, 0.3671, 0.9857], ["O", 0.5678, 0.5854, 0.7344], ["O", 0.211, 0.8632, 0.5306], ["Ta", 0.1697, 0.5371, 0.4904], ["O", 0.5447, 0.1259, 0.8773], ["O", 0.0705, 0.6059, 0.8591], ["Ta", 0.3488, 0.651, 0.9279], ["O", 0.1921, 0.6168, 0.7954], ["O", 0.3138, 0.8061, 0.8062], ["O", 0.5509, 0.1359, 0.5646], ["Si", 0.1618, 0.3237, 0.7853], ["Si", 0.4129, 0.1175, 0.5564], ["O", 0.4869, 0.1938, 0.945], ["O", 0.2939, 0.4443, 0.4728], ["Si", 0.2782, 0.723, 0.6317], ["Si", 0.4679, 0.2224, 0.9018], ["Si", 0.2101, 0.24, 0.8644], ["O", 0.9673, 0.7963, 0.5972], ["O", 0.4752, 0.4172, 0.5171], ["Si", 0.6773, 0.9922, 0.4676], ["O", 0.3813, 0.1282, 0.5124], ["O", 0.948, 0.0142, 0.5719], ["Si", 0.1063, 0.8077, 0.5058], ["Si", 0.5032, 0.467, 0.5589], ["O", 0.3875, 0.4923, 0.7011], ["O", 0.9712, 0.122, 0.506], ["O", 0.3338, 0.7029, 0.7414], ["O", 0.1526, 0.1298, 0.4057], ["Ta", 0.448, 0.6546, 0.7067], ["O", 0.1119, 0.1304, 0.8566], ["O", 0.0052, 0.7367, 0.5277], ["Si", 0.6862, 0.7374, 0.4564], ["O", 0.162, 0.0111, 0.7818], ["O", 0.1749, 0.7024, 0.4823], ["O", 0.4896, 0.3923, 0.7726], ["Si", 0.0807, 0.0806, 0.75], ["O", 0.7805, 0.4893, 0.5366], ["Si", 0.6071, 0.2318, 0.5928], ["Si", 0.8572, 0.914, 0.7463], ["Si", 0.4341, 0.4007, 0.4745], ["O", 0.8952, 0.3933, 0.4128], ["O", 0.7493, 0.2159, 0.5894], ["Ta", 0.6656, 0.9215, 0.704], ["Ta", 0.0373, 0.6834, 0.9081], ["Si", 0.7579, 0.8945, 0.8504], ["O", 0.1969, 0.3744, 0.603], ["O", 0.7035, 0.4971, 0.9015], ["O", 0.621, 0.6224, 0.982], ["O", 0.799, 0.7675, 0.8356], ["O", 0.6168, 0.1601, 0.8071], ["O", 0.1959, 0.1489, 0.634], ["Si", 0.8241, 0.5287, 0.9241], ["O", 0.9291, 0.0614, 0.9062], ["Ta", 0.9838, 0.177, 0.5566]]}, "structure_after_r2scan": {"lattice_angstrom": [[11.347, 0.0, 0.0], [0.0, 11.347, 0.0], [0.0, 0.0, 35.653]], "sites_fractional": [["Al", 0.0203, 0.052, 0.3998], ["Ga", 0.2342, 0.2222, 0.3824], ["Al", 0.0046, 0.4839, 0.4151], ["Ga", 0.2003, 0.6983, 0.3909], ["Al", 0.5138, 0.0212, 0.4029], ["Ga", 0.797, 0.2944, 0.3858], ["Al", 0.5306, 0.5414, 0.4047], ["Ga", 0.7558, 0.7483, 0.3882], ["As", 0.1222, 0.3833, 0.3599], ["As", 0.3949, 0.123, 0.355], ["As", 0.1138, 0.8758, 0.3633], ["As", 0.3774, 0.6226, 0.3611], ["As", 0.6244, 0.3916, 0.3612], ["As", 0.8798, 0.1288, 0.3537], ["As", 0.617, 0.8792, 0.3581], ["As", 0.8918, 0.6159, 0.3607], ["Al", 0.0056, 0.2565, 0.3169], ["Ga", 0.2507, 0.9938, 0.3198], ["Al", 0.9983, 0.7502, 0.3189], ["Ga", 0.2512, 0.4978, 0.3188], ["Al", 0.5091, 0.2601, 0.3178], ["Ga", 0.7468, 0.9995, 0.3179], ["Al", 0.4975, 0.7504, 0.3185], ["Ga", 0.7562, 0.5061, 0.3188], ["As", 0.1246, 0.125, 0.2785], ["As", 0.3754, 0.375, 0.2785], ["As", 0.1246, 0.625, 0.2785], ["As", 0.3754, 0.875, 0.2785], ["As", 0.6246, 0.125, 0.2785], ["As", 0.8754, 0.375, 0.2785], ["As", 0.6246, 0.625, 0.2785], ["As", 0.8754, 0.875, 0.2785], ["Al", 0.0, 0.0, 0.2387], ["Ga", 0.25, 0.25, 0.2387], ["Al", 0.0, 0.5, 0.2387], ["Ga", 0.25, 0.75, 0.2387], ["Al", 0.5, 0.0, 0.2387], ["Ga", 0.75, 0.25, 0.2387], ["Al", 0.5, 0.5, 0.2387], ["Ga", 0.75, 0.75, 0.2387], ["As", 0.1246, 0.375, 0.1989], ["As", 0.3754, 0.125, 0.1989], ["As", 0.1246, 0.875, 0.1989], ["As", 0.3754, 0.625, 0.1989], ["As", 0.6246, 0.375, 0.1989], ["As", 0.8754, 0.125, 0.1989], ["As", 0.6246, 0.875, 0.1989], ["As", 0.8754, 0.625, 0.1989], ["Al", 0.0, 0.25, 0.1591], ["Ga", 0.25, 0.0, 0.1591], ["Al", 0.0, 0.75, 0.1591], ["Ga", 0.25, 0.5, 0.1591], ["Al", 0.5, 0.25, 0.1591], ["Ga", 0.75, 0.0, 0.1591], ["Al", 0.5, 0.75, 0.1591], ["Ga", 0.75, 0.5, 0.1591], ["As", 0.1246, 0.125, 0.1194], ["As", 0.3754, 0.375, 0.1194], ["As", 0.1246, 0.625, 0.1194], ["As", 0.3754, 0.875, 0.1194], ["As", 0.6246, 0.125, 0.1194], ["As", 0.8754, 0.375, 0.1194], ["As", 0.6246, 0.625, 0.1194], ["As", 0.8754, 0.875, 0.1194], ["Al", 0.0002, 0.9989, 0.0791], ["Ga", 0.2494, 0.2524, 0.0785], ["Al", 0.9994, 0.4984, 0.0786], ["Ga", 0.252, 0.7473, 0.0807], ["Al", 0.5031, 0.9976, 0.0793], ["Ga", 0.7505, 0.25, 0.0773], ["Al", 0.5051, 0.4911, 0.0786], ["Ga", 0.7495, 0.7495, 0.0801], ["As", 0.1199, 0.3722, 0.0373], ["As", 0.3817, 0.1235, 0.0391], ["As", 0.1177, 0.8576, 0.0398], ["As", 0.3808, 0.6268, 0.0435], ["As", 0.6155, 0.357, 0.0357], ["As", 0.8882, 0.1313, 0.0374], ["As", 0.6202, 0.868, 0.0385], ["As", 0.8695, 0.6223, 0.0409], ["Al", 0.0365, 0.2256, 0.992], ["Ga", 0.217, 0.0226, 0.0134], ["Al", 0.9811, 0.7452, 0.9976], ["Ga", 0.2776, 0.4806, 0.0067], ["Al", 0.4614, 0.2561, 0.9899], ["Ga", 0.7757, 0.9768, 0.008], ["Al", 0.511, 0.7228, 0.9979], ["Ga", 0.7143, 0.5206, 0.0046], ["O", 0.4242, 0.2614, 0.4619], ["O", 0.7004, 0.6329, 0.7833], ["O", 0.2239, 0.3747, 0.7539], ["O", 0.5011, 0.354, 0.8908], ["O", 0.7253, 0.8775, 0.8948], ["Si", 0.6826, 0.6191, 0.5356], ["O", 0.0182, 0.4738, 0.4681], ["O", 0.0598, 0.2155, 0.7641], ["O", 0.817, 0.4286, 0.6092], ["O", 0.9395, 0.5821, 0.5743], ["O", 0.779, 0.9831, 0.4875], ["O", 0.7946, 0.7729, 0.4382], ["O", 0.3969, 0.0401, 0.8212], ["O", 0.6045, 0.9454, 0.8364], ["O", 0.833, 0.9929, 0.8393], ["O", 0.7614, 0.7188, 0.5574], ["Si", 0.8616, 0.4639, 0.5673], ["O", 0.9884, 0.8369, 0.9044], ["O", 0.8025, 0.8624, 0.7024], ["O", 0.333, 0.1821, 0.7299], ["O", 0.6663, 0.6561, 0.4925], ["O", 0.2961, 0.7917, 0.5911], ["Ta", 0.3785, 0.3531, 0.7309], ["O", 0.1151, 0.3408, 0.8876], ["Si", 0.3815, 0.0609, 0.7127], ["O", 0.0514, 0.4223, 0.8037], ["O", 0.8898, 0.8592, 0.9799], ["O", 0.8005, 0.4738, 0.9642], ["O", 0.1592, 0.53, 0.5384], ["Ta", 0.9227, 0.1272, 0.8587], ["O", 0.65, 0.0483, 0.4245], ["O", 0.416, 0.6108, 0.7988], ["O", 0.2141, 0.2726, 0.8204], ["O", 0.6127, 0.665, 0.4195], ["O", 0.1135, 0.1867, 0.5622], ["Si", 0.8125, 0.2908, 0.6209], ["Si", 0.2119, 0.5104, 0.5815], ["O", 0.3372, 0.0054, 0.5751], ["O", 0.3538, 0.5077, 0.5767], ["O", 0.8956, 0.2704, 0.8827], ["O", 0.2637, 0.5517, 0.9587], ["O", 0.8731, 0.8009, 0.7695], ["Si", 0.2392, 0.905, 0.5711], ["Si", 0.9133, 0.0226, 0.4785], ["Si", 0.9016, 0.7182, 0.5675], ["O", 0.31, 0.2135, 0.8857], ["O", 0.9284, 0.0185, 0.7493], ["Si", 0.5552, 0.4847, 0.8844], ["O", 0.848, 0.6689, 0.9175], ["O", 0.412, 0.0394, 0.4398], ["O", 0.4575, 0.5788, 0.8996], ["O", 0.2059, 0.7147, 0.9046], ["O", 0.5181, 0.2966, 0.7042], ["O", 0.6867, 0.3938, 0.7826], ["O", 0.544, 0.3755, 0.5839], ["O", 0.0148, 0.9224, 0.4841], ["O", 0.125, 0.9492, 0.5963], ["O", 0.0465, 0.6689, 0.9606], ["O", 0.5328, 0.7958, 0.6975], ["Si", 0.1945, 0.2437, 0.596], ["Ta", 0.2906, 0.9584, 0.7913], ["O", 0.9366, 0.4786, 0.9077], ["O", 0.9254, 0.3502, 0.5488], ["Si", 0.9879, 0.3448, 0.9099], ["O", 0.1139, 0.0547, 0.7079], ["O", 0.5244, 0.0583, 0.7113], ["O", 0.7608, 0.2789, 0.6628], ["O", 0.1299, 0.5885, 0.4219], ["O", 0.5711, 0.5032, 0.8394], ["Ta", 0.5687, 0.5272, 0.7873], ["Si", 0.8181, 0.7002, 0.7969], ["O", 0.3603, 0.6822, 0.6554], ["Si", 0.4391, 0.1238, 0.4751], ["O", 0.9953, 0.2915, 0.9506], ["O", 0.7227, 0.1956, 0.7325], ["O", 0.1855, 0.8327, 0.6542], ["O", 0.4127, 0.7605, 0.9608], ["O", 0.9891, 0.9847, 0.6479], ["O", 0.3249, 0.2342, 0.578], ["O", 0.3223, 0.0187, 0.6745], ["O", 0.6982, 0.9554, 0.7532], ["O", 0.3553, 0.9559, 0.7448], ["O", 0.5692, 0.085, 0.4907], ["O", 0.9225, 0.0579, 0.4358], ["Ta", 0.157, 0.0057, 0.6578], ["Si", 0.0522, 0.562, 0.816], ["Si", 0.978, 0.9391, 0.6051], ["O", 0.1304, 0.1109, 0.9834], ["O", 0.9343, 0.2259, 0.6122], ["Si", 0.532, 0.0682, 0.8364], ["O", 0.5557, 0.592, 0.5546], ["O", 0.9262, 0.6102, 0.8011], ["O", 0.6826, 0.0333, 0.6667], ["Si", 0.296, 0.6705, 0.7859], ["Ta", 0.6306, 0.1937, 0.6827], ["O", 0.7415, 0.0097, 0.9581], ["O", 0.1806, 0.6133, 0.6124], ["O", 0.5966, 0.8605, 0.4656], ["O", 0.8505, 0.2027, 0.812], ["Ta", 0.7183, 0.2358, 0.7826], ["O", 0.5476, 0.2094, 0.636], ["Ta", 0.8427, 0.9185, 0.9295], ["O", 0.4885, 0.4746, 0.445], ["O", 0.3777, 0.3758, 0.9886], ["O", 0.5416, 0.5855, 0.7342], ["O", 0.1913, 0.8817, 0.5298], ["Ta", 0.1493, 0.5473, 0.484], ["O", 0.5214, 0.1281, 0.8766], ["O", 0.0575, 0.603, 0.859], ["Ta", 0.3374, 0.6546, 0.929], ["O", 0.1696, 0.6132, 0.794], ["O", 0.2885, 0.8036, 0.8055], ["O", 0.5239, 0.1452, 0.5645], ["Si", 0.136, 0.3222, 0.785], ["Si", 0.386, 0.1244, 0.5559], ["O", 0.4668, 0.1962, 0.9448], ["O", 0.2794, 0.45, 0.4728], ["Si", 0.2524, 0.728, 0.6296], ["Si", 0.4476, 0.2257, 0.9016], ["Si", 0.1876, 0.2415, 0.8644], ["O", 0.9296, 0.8051, 0.6027], ["O", 0.4608, 0.4131, 0.5169], ["Si", 0.6531, 0.9953, 0.4668], ["O", 0.3548, 0.1153, 0.5121], ["O", 0.9159, 0.0238, 0.5753], ["Si", 0.0816, 0.8226, 0.5073], ["Si", 0.4777, 0.4716, 0.5579], ["O", 0.3644, 0.4893, 0.7004], ["O", 0.9376, 0.131, 0.5079], ["O", 0.312, 0.6998, 0.7405], ["O", 0.1461, 0.1265, 0.4092], ["Ta", 0.4232, 0.6519, 0.7049], ["O", 0.0896, 0.1314, 0.8581], ["O", 0.9838, 0.7662, 0.5344], ["Si", 0.6682, 0.7392, 0.4559], ["O", 0.1387, 0.0108, 0.781], ["O", 0.141, 0.7164, 0.4836], ["O", 0.4616, 0.3922, 0.7726], ["Si", 0.0574, 0.0804, 0.749], ["O", 0.7565, 0.4973, 0.5385], ["Si", 0.5801, 0.2404, 0.5928], ["Si", 0.835, 0.9111, 0.7447], ["Si", 0.4154, 0.3988, 0.474], ["O", 0.8878, 0.386, 0.4129], ["O", 0.7232, 0.2284, 0.5899], ["Ta", 0.6425, 0.9193, 0.7025], ["Ta", 0.0268, 0.6814, 0.9085], ["Si", 0.7334, 0.8959, 0.85], ["O", 0.1674, 0.3841, 0.5996], ["O", 0.6873, 0.5013, 0.9006], ["O", 0.615, 0.6264, 0.9834], ["O", 0.7721, 0.7701, 0.8336], ["O", 0.5918, 0.1584, 0.8063], ["O", 0.1783, 0.1576, 0.6325], ["Si", 0.8066, 0.533, 0.9242], ["O", 0.9086, 0.0524, 0.906], ["Ta", 0.9522, 0.1849, 0.5579]]}, "definitions": "The barrier for holes is the channel's valence edge less the insulator's, and that for electrons is the insulator's conduction edge less the channel's. By our own rule, the glass's valence edge passes over one filled level for every 20 anions, which in oxides usually puts it 0.2 to 0.7 eV under the highest, and with nitrogen can put it further. Its conduction edge passes over up to as many empty levels that are spread over fewer than ten atoms.", "run_times": ["r²SCAN and HSE06 on the channel's crystal in our DFT code (8 atoms): 41 s on 16 vCPUs (AMD EPYC).", "melt, quench and vibrations of the glass with PET-MAD, 6 runs (107 atoms): 2,480 to 3,565 s each on 4 vCPUs (AMD EPYC).", "r²SCAN relaxation of the glass in our DFT code, 6 runs (107 atoms): 156 to 542 s each on 16 vCPUs (Intel Xeon).", "levels of the glass in our DFT code, once with HSE06 and twice with dielectric-dependent PBE0, 6 runs (107 atoms): 221 to 719 s each on 16 vCPUs (AMD EPYC, Intel Xeon).", "melt and quench of the insulator on the channel with PET-MAD, 10 runs (245 atoms): 529 to 1,305 s each on 16 vCPUs (AMD EPYC, Intel Xeon).", "r²SCAN relaxation of the stack in our DFT code, 10 runs (245 atoms): 223 to 1,096 s each on 16 vCPUs (AMD EPYC, Intel Xeon)."]}